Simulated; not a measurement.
{"material": "amorphous SiO₂/largely crystalline HfO₂ with an oxide layer of 75% Be and 25% Ga", "family": "dipole layers between amorphous silica and largely crystalline hafnia", "design": {"dopant": "Ga", "codopant": "Be", "share": 75}, "added_cations_1e14_per_cm2": {"Be": 5.44, "Ga": 1.81}, "method": "Learned potentials made this structure. NEP89 quenched the two films, and PET-MAD relaxed them, and then, with every mass set to 25 u, melted the middle of the stack at 5000 K, held it at 3200 K for 4.5 ps, cooled it to 1400 K in 9 ps and then to 100 K, and relaxed it. r²SCAN at 500 eV (PAW, Γ point, dipole correction) then relaxed it for up to 12 steps, towards 0.12 eV/Å. Atoms tagged 0 stayed where the potentials put them, and those tagged 2 moved as one body. The undoped stacks' and crystalline oxides' values were calculated beforehand in the DFT code, with the same PAW files. A threshold shift is the vacuum step of a blank, which is the same stack with a layer of HfO₂, less this stack's.", "check_against_measurements": "This method missed its check: for six elements, differences between mean shifts were 0.32 V off, where 0.25 was allowed and predicting no change gives 0.44. That supports a large change's direction, and not its size. The other quantities are unchecked. No measured shift was compared for Be. No measured shift was compared for Ga.", "limits": "There is no silicon channel, gate metal or fixed charge, and the layer was put at the interface by hand. The potentials have no explicit long-range electrostatics. PET-MAD's energies favour large dipoles more than r²SCAN's do, so it probably exaggerates differences between layers. The slab's free faces can set its gap. The melt's height is fixed by an assumed volume for each oxide, which the added thickness mostly repeats.", "note": "This is one small glass. Its step scatters from glass to glass by 0.6 to 1.2 V, depending on the layer, so only the mean of many is a prediction. A state's shares are as the DFT code divides it among the atoms, and another division would give other shares.", "zero_of_the_shifts": "The blank only adds HfO₂ to HfO₂, which should shift nothing, yet its vacuum step lies 0.26 ± 0.05 V from that of the stack with no layer, for an unknown cause. So the zero of these shifts is unsure by about that much, and those from the blank were mostly more negative than the measured ones.", "threshold_shift_of_all_cells_V": {"mean": 0.144, "standard_error": 0.078, "cells": 127, "mean_from_the_stack_with_no_layer": 0.412}, "r2SCAN": {"vacuum_step_hafnia_less_silica_eV": -1.407, "slab_gap_eV": 4.36, "highest_filled_state_shares": {"O": 0.96, "Si": 0.0, "Hf": 0.04, "Be": 0.0, "Ga": 0.0}, "lowest_empty_state_shares": {"O": 0.38, "Si": 0.0, "Hf": 0.61, "Be": 0.0, "Ga": 0.0}, "threshold_shift_V": -0.274, "largest_force_left_eV_per_angstrom": 0.113, "dopants": {"Be": {"effective_coordination_number": 3.07, "oxygen_bond_angstrom": 1.558, "share_of_its_oxygens_on_Si": 0.71, "share_of_its_oxygens_on_Hf": 0.53}, "Ga": {"effective_coordination_number": 4.17, "oxygen_bond_angstrom": 1.873, "share_of_its_oxygens_on_Si": 0.44, "share_of_its_oxygens_on_Hf": 0.67}}, "Si_O_Si_bridges": 36, "oxygens_on_one_Si": 25, "O_O_bonds": 0}, "structure_from_the_learned_potentials": {"cell_angstrom": [10.5, 10.5, 28.0], "elements": "O O Si O O Si O Si Si O O O Si O O O O O O O O O O Si O O O O O Si Si O Si Si O O O O Si O O O O Si Si O Si Si Si O O Si Si O Si O O O Si O O O Si O Si O O Si O O O Si O O Hf O O O Hf O Hf O O O O O O Hf O O Hf O O O O O Hf O Hf O Hf O Hf O Hf Hf O Hf Hf Hf O Hf O O Hf O O Hf O Hf O Hf O O O O O O O O Hf Hf O Hf O O O O Hf O Hf O O O O Be Ga Be Be O O Be Be O Be O O O O Ga O", "tags": "10111001000001111011110001100110010111100010001010000010110100100001101012122121121112211211112112221122221222212121212211221221111211122221121211111111111111111", "positions_angstrom": [[9.91, 6.157, 13.526], [4.267, 9.809, 8.756], [10.406, 10.203, 15.583], [0.522, 2.866, 17.095], [9.261, 0.61, 14.702], [1.011, 0.326, 6.709], [6.202, 9.382, 6.836], [6.818, 0.081, 11.654], [4.406, 6.244, 7.178], [1.91, 1.123, 5.607], [3.037, 5.492, 7.568], [6.726, 3.792, 5.148], [10.164, 8.204, 6.596], [1.145, 6.572, 10.015], [1.231, 0.487, 16.087], [2.943, 9.268, 17.023], [8.337, 3.008, 11.658], [7.624, 4.59, 7.566], [2.023, 9.224, 10.322], [6.596, 6.807, 10.944], [5.22, 6.88, 14.829], [2.875, 0.995, 10.307], [8.337, 10.475, 7.826], [10.288, 6.881, 9.138], [7.386, 8.302, 8.875], [1.824, 4.04, 9.274], [7.579, 9.21, 11.263], [5.408, 3.419, 7.43], [9.9, 5.67, 8.132], [5.057, 6.628, 11.394], [2.631, 0.312, 16.844], [10.489, 1.35, 7.414], [3.357, 1.663, 6.134], [3.777, 4.546, 11.674], [8.288, 2.269, 6.494], [2.209, 4.739, 11.822], [4.449, 3.112, 11.636], [5.725, 2.453, 16.911], [7.693, 7.853, 10.371], [9.252, 4.658, 5.644], [2.946, 2.609, 7.415], [0.332, 9.541, 5.983], [4.121, 3.79, 15.587], [2.288, 4.052, 7.743], [7.985, 3.82, 6.176], [8.599, 2.178, 9.13], [7.594, 2.596, 10.31], [4.647, 9.438, 7.215], [2.783, 10.236, 9.294], [0.233, 6.815, 5.961], [1.908, 10.267, 7.933], [6.268, 4.406, 8.419], [8.918, 1.454, 7.733], [4.84, 5.424, 5.812], [4.778, 2.296, 15.571], [10.433, 8.205, 8.21], [4.381, 7.959, 11.892], [6.59, 3.792, 9.855], [7.622, 9.087, 7.49], [9.158, 7.164, 10.298], [4.16, 0.255, 6.362], [5.475, 5.844, 8.386], [9.255, 1.006, 18.144], [4.175, 7.852, 6.968], [10.364, 5.351, 6.599], [8.543, 8.26, 6.437], [1.026, 4.237, 6.742], [8.768, 5.402, 14.366], [0.644, 9.731, 14.029], [4.233, 2.712, 5.218], [6.708, 1.242, 10.543], [5.255, 3.833, 5.833], [9.052, 3.802, 14.39], [6.698, 0.71, 22.792], [3.788, 7.981, 15.79], [6.701, 4.21, 22.802], [1.447, 0.708, 22.792], [4.202, 9.377, 14.276], [2.742, 9.451, 22.423], [2.974, 0.734, 13.035], [6.62, 2.221, 18.689], [9.468, 2.458, 21.033], [5.442, 0.64, 19.134], [9.493, 10.435, 16.992], [0.024, 1.06, 19.15], [9.14, 7.71, 22.844], [6.746, 5.957, 20.84], [4.442, 4.696, 17.326], [4.893, 5.456, 12.646], [6.743, 9.46, 20.835], [1.744, 5.888, 18.684], [0.545, 5.709, 17.095], [2.321, 7.135, 14.8], [8.708, 5.43, 18.262], [6.747, 2.466, 20.838], [7.839, 0.424, 18.754], [9.151, 2.141, 13.229], [1.495, 5.954, 20.84], [2.745, 2.454, 22.426], [6.699, 7.711, 22.793], [6.377, 9.374, 18.542], [0.41, 4.293, 19.273], [7.994, 9.457, 22.418], [4.215, 9.453, 21.033], [0.081, 0.708, 21.318], [7.995, 2.456, 22.422], [7.654, 0.639, 12.936], [7.995, 5.957, 22.425], [2.744, 5.952, 22.428], [0.08, 7.707, 21.319], [3.888, 7.704, 22.85], [6.963, 7.472, 15.673], [3.893, 4.202, 22.852], [5.254, 1.649, 14.198], [5.329, 7.704, 21.322], [8.734, 6.269, 15.8], [4.217, 5.954, 21.039], [1.398, 10.34, 12.244], [1.446, 7.704, 22.795], [0.084, 4.207, 21.323], [3.356, 6.399, 17.407], [9.772, 7.253, 17.401], [9.139, 0.704, 22.843], [9.466, 9.458, 21.027], [7.228, 5.769, 13.984], [3.887, 0.699, 22.846], [1.497, 2.464, 20.839], [5.633, 7.66, 19.252], [2.942, 4.118, 18.587], [0.388, 7.469, 19.044], [6.938, 6.085, 18.769], [5.334, 4.206, 21.326], [6.098, 5.824, 17.01], [1.57, 2.528, 18.716], [5.798, 4.216, 19.045], [4.22, 2.457, 21.039], [1.493, 9.455, 20.836], [9.143, 4.205, 22.846], [5.329, 0.704, 21.32], [7.854, 7.889, 17.859], [0.645, 7.618, 14.048], [1.45, 4.207, 22.8], [5.237, 10.378, 12.001], [9.467, 5.957, 21.036], [7.671, 8.868, 14.552], [4.6, 9.121, 12.821], [4.056, 1.392, 11.664], [1.698, 5.044, 10.374], [5.719, 5.781, 13.903], [0.108, 1.29, 12.228], [3.674, 1.051, 15.798], [4.065, 0.471, 14.276], [1.62, 7.827, 10.835], [8.572, 2.554, 17.953], [8.068, 10.244, 14.166], [4.145, 5.652, 10.468], [2.818, 1.14, 18.191], [5.706, 8.799, 16.727], [10.371, 8.488, 15.867], [9.836, 4.104, 17.664], [1.133, 8.2, 12.215]]}, "structure_after_r2SCAN": {"cell_angstrom": [10.5, 10.5, 28.0], "elements": "O O Si O O Si O Si Si O O O Si O O O O O O O O O O Si O O O O O Si Si O Si Si O O O O Si O O O O Si Si O Si Si Si O O Si Si O Si O O O Si O O O Si O Si O O Si O O O Si O O Hf O O O Hf O Hf O O O O O O Hf O O Hf O O O O O Hf O Hf O Hf O Hf O Hf Hf O Hf Hf Hf O Hf O O Hf O O Hf O Hf O Hf O O O O O O O O Hf Hf O Hf O O O O Hf O Hf O O O O Be Ga Be Be O O Be Be O Be O O O O Ga O", "tags": "10111001000001111011110001100110010111100010001010000010110100100001101012122121121112211211112112221122221222212121212211221221111211122221121211111111111111111", "positions_angstrom": [[9.909, 6.044, 13.557], [4.267, 9.809, 8.756], [10.401, 10.009, 15.607], [0.559, 2.603, 17.207], [9.248, 0.442, 14.758], [1.011, 0.326, 6.709], [6.202, 9.382, 6.836], [6.808, -0.011, 11.688], [4.406, 6.244, 7.178], [1.91, 1.123, 5.607], [3.037, 5.492, 7.568], [6.726, 3.792, 5.148], [10.164, 8.204, 6.596], [1.139, 6.52, 10.01], [1.256, 0.275, 16.07], [2.902, 9.019, 17.049], [8.319, 2.872, 11.701], [7.624, 4.59, 7.566], [2.009, 9.12, 10.28], [6.646, 6.685, 10.906], [5.254, 6.652, 14.923], [2.854, 0.887, 10.39], [8.337, 10.475, 7.826], [10.288, 6.881, 9.138], [7.386, 8.302, 8.875], [1.831, 4.011, 9.273], [7.565, 9.115, 11.297], [5.408, 3.419, 7.43], [9.9, 5.67, 8.132], [5.122, 6.48, 11.397], [2.618, 0.073, 16.886], [10.489, 1.35, 7.414], [3.357, 1.663, 6.134], [3.798, 4.436, 11.7], [8.288, 2.269, 6.494], [2.237, 4.69, 11.826], [4.418, 2.977, 11.729], [5.732, 2.221, 17.014], [7.687, 7.799, 10.357], [9.252, 4.658, 5.644], [2.946, 2.609, 7.415], [0.332, 9.541, 5.983], [4.126, 3.544, 15.679], [2.288, 4.052, 7.743], [7.985, 3.82, 6.176], [8.599, 2.178, 9.13], [7.58, 2.528, 10.326], [4.647, 9.438, 7.215], [2.768, 10.185, 9.305], [0.233, 6.815, 5.961], [1.908, 10.267, 7.933], [6.268, 4.406, 8.419], [8.918, 1.454, 7.733], [4.84, 5.424, 5.812], [4.794, 2.056, 15.667], [10.433, 8.205, 8.21], [4.453, 7.817, 11.893], [6.584, 3.73, 9.844], [7.622, 9.087, 7.49], [9.172, 7.158, 10.3], [4.16, 0.255, 6.362], [5.475, 5.844, 8.386], [9.307, 0.785, 18.224], [4.175, 7.852, 6.968], [10.364, 5.351, 6.599], [8.543, 8.26, 6.437], [1.026, 4.237, 6.742], [8.809, 5.235, 14.407], [0.594, 9.547, 14.025], [4.233, 2.712, 5.218], [6.727, 1.144, 10.564], [5.255, 3.833, 5.833], [9.106, 3.64, 14.42], [6.774, 0.444, 22.892], [3.81, 7.733, 15.869], [6.777, 3.943, 22.902], [1.522, 0.442, 22.892], [4.244, 9.156, 14.327], [2.818, 9.184, 22.523], [2.979, 0.533, 13.124], [6.664, 1.969, 18.789], [9.544, 2.192, 21.133], [5.504, 0.386, 19.233], [9.536, 10.245, 17.043], [0.067, 0.804, 19.244], [9.215, 7.444, 22.944], [6.822, 5.69, 20.94], [4.502, 4.438, 17.413], [4.943, 5.329, 12.665], [6.818, 9.193, 20.935], [1.804, 5.644, 18.77], [0.608, 5.469, 17.18], [2.338, 6.915, 14.875], [8.783, 5.219, 18.341], [6.823, 2.2, 20.938], [7.899, 0.183, 18.839], [9.148, 1.976, 13.263], [1.57, 5.688, 20.94], [2.82, 2.187, 22.526], [6.774, 7.445, 22.893], [6.448, 9.119, 18.648], [0.467, 4.046, 19.367], [8.07, 9.19, 22.518], [4.29, 9.186, 21.133], [0.156, 0.441, 21.418], [8.071, 2.19, 22.522], [7.643, 0.498, 12.986], [8.071, 5.69, 22.525], [2.819, 5.685, 22.528], [0.156, 7.44, 21.419], [3.964, 7.438, 22.95], [7.001, 7.268, 15.767], [3.968, 3.936, 22.952], [5.282, 1.42, 14.29], [5.404, 7.438, 21.422], [8.777, 6.06, 15.864], [4.293, 5.688, 21.139], [1.405, 10.192, 12.276], [1.522, 7.437, 22.895], [0.159, 3.941, 21.423], [3.42, 6.151, 17.491], [9.842, 7.026, 17.464], [9.215, 0.438, 22.943], [9.542, 9.192, 21.127], [7.267, 5.584, 14.026], [3.963, 0.432, 22.946], [1.573, 2.197, 20.939], [5.713, 7.401, 19.356], [2.997, 3.864, 18.674], [0.449, 7.215, 19.122], [6.998, 5.833, 18.857], [5.41, 3.94, 21.426], [6.154, 5.581, 17.101], [1.624, 2.276, 18.816], [5.862, 3.967, 19.142], [4.295, 2.19, 21.139], [1.569, 9.188, 20.936], [9.218, 3.939, 22.946], [5.404, 0.438, 21.42], [7.917, 7.654, 17.938], [0.701, 7.452, 14.072], [1.526, 3.94, 22.9], [5.234, 10.258, 12.039], [9.543, 5.69, 21.136], [7.643, 8.712, 14.652], [4.629, 8.958, 12.857], [4.032, 1.256, 11.762], [1.703, 4.992, 10.383], [5.764, 5.623, 13.936], [0.114, 1.145, 12.272], [3.703, 0.805, 15.88], [4.09, 0.242, 14.359], [1.672, 7.73, 10.842], [8.606, 2.328, 18.061], [8.049, 10.082, 14.229], [4.218, 5.493, 10.474], [2.821, 0.865, 18.252], [5.724, 8.544, 16.847], [10.402, 8.288, 15.9], [9.9, 3.879, 17.754], [1.292, 8.048, 12.262]]}, "run_times": ["melt and quench of 2 cells with the learned potential PET-MAD, 64 runs (161 atoms): 1,880 to 5,848 s each on 4 vCPUs (AMD EPYC, Intel Xeon).", "r²SCAN relaxation, 127 runs (161 atoms): 128 to 845 s each on 16 vCPUs (AMD EPYC, Intel Xeon).", "HSE06 single point, 4 runs (161 atoms): 317 to 617 s each on 16 vCPUs (AMD EPYC)."]}